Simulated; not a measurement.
{"formula": "Ga3AlAs4", "space_group": "P-43m", "property": "a dopant's or impurity's charge states, levels and formation energy", "of": {"defect": "interstitial Pd"}, "series": ["Guests between the atoms in Ga3AlAs4 (P-43m)", "Pd between the atoms in different crystals"], "results": {"r²SCAN": {"method": {"name": "r²SCAN supercell at one k-point, searched from several starting structures in PBEsol, corrected for its size, and set against HSE06's band edges, with the energies of the states that are stable or nearly so from a larger supercell of 96 atoms at four k-points", "program": "VASP 6.6.1 for the supercells and the alignment of the band edges, and our DFT code for the host's permittivities, gap in HSE06 and competing phases, with our own scripts for the search, the relaxations and the size correction", "known_error": "As it's run here, against 10 measured levels of interstitials (all in Si or Ge), this method was 0.08 eV off on average, or 7% of the gap (18% at worst), where guessing mid-gap is 27% off. Any that it didn't find in the gap (2) count as at its edge. That passed our mark. As it's run here, against 33 measured levels of 4d and 5d metals on a site (21 in Si or Ge), this method was 0.18 eV off on average, or 14% of the gap (35% at worst), and mostly too high, where guessing mid-gap is 26% off. Any that it didn't find in the gap (5) count as at its edge. That passed our mark. The tests of the method as it's run here weren't blind: the calculation, and our rules for which values count, were refined after results on those cases had been seen, though nothing was fitted to them. Formation energies were checked only for 8 interstitial 3d metals in Si, and were 0.43 eV (16%) from measured ones on average, and mostly too low.", "formation_energies": "They are VASP's, all lowered by 0.03 eV, which is our DFT code's difference from it on single points at a charge of 0, each with its own elements. That is because VASP's PAW files here are lighter."}, "values": {"host_band_gap_in_HSE06_eV": 1.67, "stable_charges": [1, 0], "transition_levels": [{"charges": "+1/0", "above_valence_band_eV": 0.1, "below_conduction_band_eV": 1.57}], "formation_energy_with_fermi_level_at_valence_band_top_eV": {"+2": 2.17, "+1": 1.84, "0": 1.94, "-1": 4.26}, "formation_energy_with_fermi_level_in_mid_gap_eV": 1.94, "growth_for_these_energies": {"favours_the_defect": "most", "chemical_potentials_from_elements_at_0_K_eV": {"Pd": -0.75}, "in_equilibrium_with": ["solid PdAs₂ from the Materials Project", "solid AlAs from the Materials Project", "solid PdAl from the Materials Project"]}, "unpaired_electrons": {"+1": 1, "0": 0}}, "bader_charges": {"method": "Bader's partition of r²SCAN's density in our DFT code, on VASP's structures and spins, in units of e. They are usually much smaller than formal charges.", "by_the_cell's_charge": {"+1": {"guest": -0.19, "nearest_neighbours": [{"element": "Ga", "count": 3, "mean_charge": 0.77, "in_the_perfect_crystal": 0.77}, {"element": "Al", "count": 1, "mean_charge": 2.11, "in_the_perfect_crystal": 2.1}, {"element": "As", "count": 6, "mean_charge": -1.02, "in_the_perfect_crystal": -1.1}]}, "0": {"guest": -0.42, "nearest_neighbours": [{"element": "Ga", "count": 2, "mean_charge": 0.75, "in_the_perfect_crystal": 0.77}, {"element": "Al", "count": 1, "mean_charge": 2.11, "in_the_perfect_crystal": 2.1}, {"element": "As", "count": 3, "mean_charge": -1.01, "in_the_perfect_crystal": -1.1}]}}}, "second_code": {"method": "Our DFT code repeated the stable states in r²SCAN as single points on VASP's structures and spins, with its own PAW files and its own energies of the elements. It then searched each for a lower electronic state, with the spin free and the atoms held. The structures, the band edges, any change in a larger supercell and any hydrogen-like estimate are taken from the first calculation, so those aren't checked.", "levels_above_valence_band": {"(+1/0)": {"VASP_eV": 0.1, "dft_eV": 0.1, "difference_as_percent_of_the_gap": -0.1}}, "formation_energy_from_the_elements_in_mid_gap": {"VASP_eV": 1.22, "dft_eV": 1.19, "difference_as_percent": -2.4}, "search_by_charge": {"+1": "It found no state more than 0.05 eV lower.", "0": "It found no state more than 0.05 eV lower."}}, "g0w0": {"method": "Our DFT code ran G₀W₀ from r²SCAN, without spin–orbit coupling, on the host's own cell, with a k-mesh of 3×3×3, and on the defect's closed shells, with the supercell's 48 sites and one k-point. A closed shell's quasiparticle gives the level with the atoms held, and our own code corrects that for the cell's size, taking its charge as a point. VASP's energy of the relaxation that follows is added where an electron leaves, and subtracted where one arrives. A level that takes several electrons at once is the mean of its steps. These levels weren't converged in the cell's size or checked against measurements, and a d or f level can depend strongly on the functional from which G₀W₀ starts.", "host's_gap_eV": 1.77, "levels": {"(+1/0)": {"r²SCAN's_level_as_percent_of_HSE06's_gap": 6, "G₀W₀'s_level_above_its_valence_band_eV": 0.1, "as_percent_of_its_gap": 5, "steps": [{"from_charge": 0, "to_charge": 1, "G₀W₀'s_level_with_the_atoms_held_eV": -0.26, "r²SCAN's_relaxation_energy_eV": 0.29, "doubt": "Relaxed from its copy nearest the initial structure, the final state lies 0.06 eV higher in this supercell, so the relaxation energy is unsure by at least that difference.", "change_in_a_larger_supercell_eV": 0.06}]}}}}, "HSE06": {"method": {"name": "HSE06 supercell at one k-point, with the atoms relaxed from where r²SCAN left them after a search in PBEsol, and corrected for its size, with r²SCAN's changes of energy in a larger supercell of 96 atoms at four k-points", "program": "Our DFT code, after the semilocal runs in VASP 6.6.1, with our own scripts for the search, the relaxations and the size correction", "known_error": "As it's run here, against 9 measured levels of interstitials (all in Si or Ge), this method was 0.13 eV off on average, or 12% of the gap (28% at worst), where guessing mid-gap is 26% off. Any that it didn't find in the gap (2) count as at its edge. That missed our pass mark, since it lacked over a fifth of the levels. It gave no value for 1 more. As it's run here, against 33 measured levels of 4d and 5d metals on a site (21 in Si or Ge), this method was 0.12 eV off on average, or 10% of the gap (32% at worst), and mostly too high, where guessing mid-gap is 26% off. Any that it didn't find in the gap (6) count as at its edge. That passed our mark. The tests of the method as it's run here weren't blind: the calculation, and our rules for which values count, were refined after results on those cases had been seen, though nothing was fitted to them."}, "values": {"host_band_gap_eV": 1.67, "stable_charges": [1, 0], "transition_levels": [{"charges": "+1/0", "above_valence_band_eV": 0.08, "below_conduction_band_eV": 1.59}]}}, "DD-RSH-CAM": {"method": {"name": "DD-RSH-CAM supercell at one k-point, with the atoms relaxed from where r²SCAN left them after a search in PBEsol, and corrected for its size, with r²SCAN's changes of energy in a larger supercell of 96 atoms at four k-points", "program": "Our DFT code, after the semilocal runs in VASP 6.6.1, with our own scripts for the search, the relaxations and the size correction", "known_error": "As it's run here, against 9 measured levels of interstitials (all in Si or Ge), this method was 0.23 eV off on average, or 20% of the gap (54% at worst), and mostly too high, where guessing mid-gap is 26% off. Any that it didn't find in the gap (2) count as at its edge. That missed our pass mark, since it lacked over a fifth of the levels. It gave no value for 1 more. As it's run here, against 31 measured levels of 4d and 5d metals on a site (21 in Si or Ge), this method was 0.17 eV off on average, or 13% of the gap (32% at worst), and mostly too high, where guessing mid-gap is 25% off. Any that it didn't find in the gap (6) count as at its edge. That passed our mark. It gave no value for 2 more. The tests of the method as it's run here weren't blind: the calculation, and our rules for which values count, were refined after results on those cases had been seen, though nothing was fitted to them."}, "values": {"host_band_gap_eV": 1.89, "stable_charges": [1, 0], "transition_levels": [{"charges": "+1/0", "above_valence_band_eV": 0.18, "below_conduction_band_eV": 1.71}], "capture_of_a_carrier": {"check_of_the_relaxation_energy": {"method": "r²SCAN in VASP, on its own structures, corrected for each cell's size", "in_the_first_supercell_at_one_k_point_eV": 0.18, "in_96_atoms_with_four_k_points_eV": 0.18}, "charge_before": 1, "captures": "electron", "zero_phonon_line_eV": 1.71, "relaxation_energy_eV": 0.14, "mean_phonon_energy_meV": 30, "huang_rhys_factor": null, "classical_barrier_to_nonradiative_capture_eV": 4.51, "emission_peak_if_radiative_eV": 1.58, "emission_width_at_300_K_eV": 0.21}}}}, "agreement": "The functionals r²SCAN, HSE06 and DD-RSH-CAM agree that this defect can turn positive (a donor level), and that it is stable at a charge of +1 and 0. A level counts here however deep it is, and needn't dope the crystal. The one level that can be compared is (+1/0): r²SCAN, HSE06 and DD-RSH-CAM put it 6%, 5% and 10% of the way up their gaps, and differ by 5% of the gap. These results aren't independent: the hybrids start from r²SCAN's structures and spins, or from each other's, and try no other charge, and r²SCAN takes HSE06's band edges.", "formation_energy_from_the_elements_in_mid_gap": {"about": "The guest comes from its element at 0 K, and any atom that it replaces returns to its own, so no compound limits their chemical potentials. The Fermi level is in the middle of HSE06's gap, and each method has its own lowest charge there. The elements have r²SCAN's structures and magnetic orders in each method, but for weak moments and moves worth under 0.05 eV, and any change that r²SCAN found in a larger supercell is added in each. Unless it's noted otherwise, the r²SCAN and rev-vdW-DF2 values are VASP's, shifted by our DFT code's difference from it on single points in r²SCAN. The HSE06 value comes from the same code and supercells as its levels, with no dispersion forces. The rev-vdW-DF2 value comes from single points in VASP on r²SCAN's structures and spins, at each charge within 0.5 eV of the lowest in r²SCAN. HSE06's and rev-vdW-DF2's formation energies haven't been checked against measurements. HSE06's value rests on elemental Pd, and a hybrid is poorly suited to a metal with partly filled d bands.", "r²SCAN": {"program": "VASP, shifted towards our DFT code", "charge": 0, "energy_eV": 1.19}, "HSE06": {"program": "our DFT code", "charge": 0, "energy_eV": 0.79, "by_charge_with_fermi_level_at_valence_band_top_eV": {"+1": 0.71, "0": 0.79}}, "rev-vdW-DF2": {"program": "VASP, shifted towards our DFT code", "charge": 0, "energy_eV": 1.2}, "agreement": {"on_the_sign": "they agree", "spread_eV": 0.41, "spread_as_percent_of_the_mean_size": 39}}, "explaining_quantities": {"about": "These are for the first supercell, and the charges that came out stable, except those whose energy is only an estimate. Each functional relaxes from the last one's structure, and stops once it's predicted to gain under 8 meV more (16 in r²SCAN, after its first step), so distances may be a few hundredths of an Å off its own minimum, or still the last one's. One k-point can split bonds that should be equal, by as much as 6% for a soft centre in a narrow gap, and so a splitting of that size doesn't show a real distortion. A guest's move off its site may be false too. Orbitals are Kohn–Sham ones at the supercell's one k-point, which misses the band edges, and count from that functional's own valence-band top with no correction for the cell's charge, so they aren't transition levels. The nearest atoms needn't all be bonded.", "host_band_edges_on_r²SCAN's_structure_with_the_mean_potentials_aligned": {"r²SCAN": {"valence_band_top_eV": 0.0, "conduction_band_bottom_eV": 1.28}, "HSE06": {"valence_band_top_eV": -0.18, "conduction_band_bottom_eV": 1.49}}, "host_static_permittivity_in_r²SCAN_principal_values": [12.6, 12.6, 12.6], "r²SCAN": {"moments_and_shares": "within VASP's atomic spheres", "by_charge": {"+1": {"no_atom_moved_in_this_functional": true, "nearest_atoms_Å": {"Al": [2.53], "Ga": [2.58, 2.58, 2.59], "As": [2.77, 2.81, 2.84, 2.85, 2.89, 2.95]}, "largest_move_of_a_host_atom_Å": 0.15, "the_cell's_moment_μB": 1, "moment_on_the_guest_μB": 0.36, "highest_filled_orbital": {"eV": -0.21, "percent_on_the_guest": 42}, "lowest_empty_orbital": {"eV": 0.08, "percent_on_the_guest": 46}}, "0": {"no_atom_moved_in_this_functional": true, "nearest_atoms_Å": {"Ga": [2.45, 2.46, 3.03], "Al": [2.46], "As": [2.57, 2.59, 2.6]}, "largest_move_of_a_host_atom_Å": 0.16, "the_cell's_moment_μB": 0, "highest_filled_orbital": {"eV": -0.24, "percent_on_the_guest": 34}, "lowest_empty_orbital": {"eV": 1.85, "percent_on_the_guest": 13}}}}, "HSE06": {"moments_and_shares": "Hirshfeld's and Voronoi's, in our DFT code", "by_charge": {"+1": {"nearest_atoms_Å": {"Al": [2.53], "Ga": [2.6, 2.6, 2.6], "As": [2.78, 2.82, 2.83, 2.85, 2.9, 2.96]}, "largest_move_of_a_host_atom_Å": 0.16, "the_cell's_moment_μB": 1, "moment_on_the_guest_μB": 0.39, "highest_filled_orbital": {"eV": -0.36, "percent_on_the_guest": 19}, "lowest_empty_orbital": {"eV": 0.53, "percent_on_the_guest": 35}}, "0": {"nearest_atoms_Å": {"Al": [2.45], "Ga": [2.46, 2.47], "As": [2.58, 2.59, 2.6]}, "largest_move_of_a_host_atom_Å": 0.15, "the_cell's_moment_μB": 0, "highest_filled_orbital": {"eV": -0.32, "percent_on_the_guest": 17}, "lowest_empty_orbital": {"eV": 2.2, "percent_on_the_guest": 5}}}}, "DD-RSH-CAM": {"moments_and_shares": "Hirshfeld's and Voronoi's, in our DFT code", "by_charge": {"+1": {"nearest_atoms_Å": {"Al": [2.54], "Ga": [2.6, 2.61, 2.61], "As": [2.77, 2.81, 2.82, 2.84, 2.9, 2.96]}, "largest_move_of_a_host_atom_Å": 0.16, "the_cell's_moment_μB": 1, "moment_on_the_guest_μB": 0.45, "highest_filled_orbital": {"eV": -0.43, "percent_on_the_guest": 14}, "lowest_empty_orbital": {"eV": 0.79, "percent_on_the_guest": 38}}, "0": {"nearest_atoms_Å": {"Al": [2.44], "Ga": [2.46, 2.47, 3.05], "As": [2.58, 2.59, 2.6]}, "largest_move_of_a_host_atom_Å": 0.15, "the_cell's_moment_μB": 0, "highest_filled_orbital": {"eV": -0.36, "percent_on_the_guest": 15}, "lowest_empty_orbital": {"eV": 2.25, "percent_on_the_guest": 5}}}}}, "structure": {"host": {"relaxed_in": "r²SCAN", "relaxed_by": "our DFT code", "cell": {"a": 5.671}, "sites": [["Ga", "3c", 0, 0.5, 0.5], ["Al", "1a", 0, 0, 0], ["As", "4e", 0.2498, 0.2498, 0.2498]], "starting_structure": "an ordered model of a disordered alloy, made by putting other elements into a structure from the Materials Project or the Crystallography Open Database and relaxing it with the learned potential PET-OMat"}, "defect_in_r²SCAN": {"supercell_vectors_Å": [[-5.671, -5.671, 5.671], [-5.671, 5.671, 5.671], [-5.671, 0.0, -11.342]], "the_16_nearest_atoms_from_the_guest_by_charge_Å": {"+1": [["Al", 1.48, -1.47, -1.43], ["Ga", 1.52, 1.49, 1.47], ["Ga", -1.54, -1.47, 1.46], ["Ga", -1.57, 1.48, -1.42], ["As", -0.05, 0.0, -2.77], ["As", 0.0, 0.01, 2.81], ["As", -0.02, -2.84, 0.01], ["As", -0.02, 2.85, 0.02], ["As", 2.89, 0.0, 0.01], ["As", -2.95, 0.0, 0.03], ["Ga", 1.39, 1.42, -4.2], ["Ga", -1.49, -1.44, -4.21], ["Al", 1.43, -1.42, 4.25], ["Ga", -1.44, 1.42, 4.24], ["Ga", 1.42, -4.25, 1.44], ["Al", 1.38, 4.28, -1.4]], "0": [["Ga", 1.08, -1.09, -1.91], ["Al", 1.1, 1.89, 1.12], ["Ga", -1.92, -1.08, 1.1], ["As", 2.51, 0.41, -0.36], ["As", -0.41, -2.53, -0.38], ["As", -0.39, 0.41, 2.53], ["Ga", -1.75, 1.76, -1.73], ["As", -0.35, 3.26, -0.34], ["As", -0.38, 0.38, -3.25], ["As", -3.27, 0.38, -0.36], ["Al", 1.03, -3.86, 1.06], ["Ga", 3.88, -1.02, 1.06], ["Ga", 1.04, -1.02, 3.89], ["As", 2.44, -2.43, 2.47], ["Ga", -1.85, -3.86, -1.83], ["Ga", 3.89, 1.83, -1.79]]}}}, "notes": {"on all the methods": ["Charges from +4 to −2 were calculated, in a supercell of 48 atoms whose images lie 9.8 Å apart. There, at one mean-value k-point, away from Γ, VASP relaxed 132 defect structures with PBEsol, and then, with r²SCAN, the best at each charge that the defect held. A relaxation stops, often at its first step in the second functional, once it is predicted to gain under 4 meV more in the first or 8 meV in the second (16 after its first step), and that gain is counted. One that runs out of steps may have up to 50 meV left. The size correction (after Kumagai and Oba) uses a static permittivity of 12.6. Of the structures in PBEsol, 84 began from random places, at charges of +2, +1, 0 and −1, and four of these came to no usable end. An earlier best structure at each such charge was also relaxed further in PBEsol, towards a tolerance of 0.2 meV. Where PBEsol left other forms near the best there, the lowest few were relaxed in r²SCAN too. Last, six in PBEsol began from the best structure of a nearby charge. That stage, with its finds carried to nearby charges, lowered the first supercell's own state by 0.07 eV at 0. Since the first supercell's size can decide between close structures, one more of them, at a charge of 0, was relaxed in r²SCAN in a larger one too. No clearly lower state came of that.", "Only its likeliest places and some random ones were calculated, so a lower one may have been missed.", "A guest that takes a host atom's site, and leaves that atom between the others, can count as this defect too, but the search often misses such forms. The values aren't compared with those of the two as separate defects, which may cost less.", "Only the nearest neighbours are listed, so longer bonds may be left out.", "Every value leaves out spin–orbit coupling, which in r²SCAN narrows the host's gap by 0.10 eV (8%).", "The host was relaxed with its symmetry kept. On a coarser k-mesh that both codes took, VASP's gap with the supercell's PAW files differs from our DFT code's in HSE06 by −0.017 eV (−1.0%), and in DD-RSH-CAM by −0.084 eV (−4.5%). The conduction-band bottom is set by our DFT code's gap, so depths below it from VASP's cells would change by as much against VASP's own.", "DD-RSH-CAM's share of exact exchange comes from the electronic permittivity in r²SCAN, and wasn't made self-consistent. Fitted to the screening in the random-phase approximation on r²SCAN's bands, its inverse range is 1.20 Å⁻¹.", "The search can still miss a lower structure. In 91 settled defects of a random sample, twelve further random starting structures at each charge that they held lowered the least energy at some Fermi level by over 0.1 eV in 11, in r²SCAN's first supercell. The median of those falls was 0.4 eV (17% of the gap), and the largest 1.9 eV. Counting unstable charges too, 27 of 424 states fell by over 0.1 eV. This record's search had one more round than was tested there, and how often that still misses a structure wasn't measured.", "At a charge of 0, the search's last stage replaced its earlier state, for a gain of under 0.5 eV. That earlier state could still be the lower in a larger supercell or a hybrid.", "To scale any error here, 0.1 eV is 6% of this crystal's gap in HSE06. The tests and other runs of ours that the methods' notes cite mostly used earlier builds of the programs."], "on r²SCAN": ["Aligned by the mean electrostatic potential, HSE06's valence-band top lies 0.18 eV below r²SCAN's, and its conduction-band bottom 0.21 eV above r²SCAN's, whose gap is 1.28 eV with the supercell's settings. Unless it is said below, a deep level stays put while those edges move, so its depth changes by that edge's shift.", "With r²SCAN, VASP also relaxed the states that are stable or nearly so in a larger supercell, of 96 atoms whose images lie 13.9 Å apart, and corrected them likewise. That changed their energies by −0.04 eV at +1 and +0.02 eV at 0. In that cell they and the perfect crystal were last relaxed with four k-points in place of one, which by itself changed their energies by up to 0.03 eV. The results include those changes, while the structures are the first cell's. Any other charge takes the change of the nearest one that was repeated. Counting from the valence-band top, the first cell alone gave (+1/0) at 0.04 eV.", "At a charge of +1, with one unpaired electron and 47% of the atoms' spin on one Pd, it has 1 Al at 2.53 Å, 3 Ga at 2.59 Å and 6 As at 2.77 to 2.95 Å. At a charge of 0, it has 2 Ga at 2.45 Å, 1 Al at 2.46 Å and 3 As at 2.57 to 2.60 Å.", "These energies put the crystal 3 meV per atom above its competing phases of other formulas, which is within the functional's error, so it is taken as level with them, which narrows the chemical potentials' range or fixes them. From its element at 0 K, whatever else that would form, it costs 0.75 eV less.", "Where Pd has a partly filled d or f shell, its levels are less sure, since r²SCAN misplaces such a shell.", "These numbers aren't settled, and are only for information. With the Fermi level at the valence-band top, the formation energy came out at 4.59 eV at a charge of +4.", "With the Fermi level at the valence-band top, the formation energy is 3.24 eV at a charge of +3 and 6.71 eV at −2. By these runs those charges are never stable, and in a larger cell the defect may not keep them.", "At a charge of +2 and −1, where it isn't stable, the last carriers may be the band's own, which only so small a cell holds near the defect. The level (+1/0) lies inside r²SCAN's own valence band, and would leave the gap if it moved with that edge to HSE06's. The level (+1/0) lies so near the valence-band top that the charge +1 may not be stable.", "The chemical potentials rest on energies at 0 K in r²SCAN, by our DFT code, of the elements, the host and any competing phases, each relaxed within its symmetry and searched for lower magnetic states in small cells. Those phases were picked from lists of known and predicted crystals by earlier calculations and learned potentials' estimates, so one may have been missed. Unmeasured cells that seem to be only the host with a little of the guest weren't counted."], "on HSE06": ["Our DFT code then relaxed the perfect cell and seven of the defect's structures in HSE06, on the same lattice. The perfect cell's atoms hardly moved. The valence-band top and the gap of 1.67 eV are HSE06's by our DFT code for the crystal's own cell, whose atoms were relaxed likewise, but on a k-mesh and with its symmetry kept. That hardly changed the gap.", "At each structure's end our DFT code searched for a lower electronic state, with the net spin free. The atoms were held in that search, so it can miss a state that is lower only once they have moved. For the states that count it found none more than 0.03 eV lower.", "With r²SCAN, VASP also relaxed the states that are stable or nearly so in a larger supercell, of 96 atoms whose images lie 13.9 Å apart, and corrected them likewise. That changed their energies by −0.04 eV at +1 and +0.02 eV at 0. In that cell they and the perfect crystal were last relaxed with four k-points in place of one, which by itself changed their energies by up to 0.03 eV. HSE06 wasn't run in that cell, and its energies at those charges are given the same changes. Any other charge takes the change of the nearest one that was repeated.", "As the Fermi level rises through the gap, the defect's charge goes from +1 to 0. (+1/0) lies 0.08 eV above the valence-band top and 1.59 eV below the conduction-band bottom. No negative state was found to be stable in the gap (though the crossing (0/−1) lies only 0.49 eV inside the conduction band).", "Counting from the valence-band top, the study from r²SCAN's energies, in the same gap, has (+1/0) at 0.10 eV.", "At a charge of +1, with one unpaired electron and 39% of the atoms' spin on one Pd, it has 1 Al at 2.53 Å, 3 Ga at 2.60 Å and 6 As at 2.78 to 2.96 Å. At a charge of 0, it has 1 Al at 2.45 Å, 2 Ga at 2.46 Å and 3 As at 2.59 Å.", "The defect's own relaxation in HSE06 gained 0.01 eV at +4, 0.01 eV at +3, 0.01 eV at +2, 0.01 eV at +1, 0.01 eV at 0, 0.01 eV at −1 and 0.02 eV at −2.", "Where Pd has a partly filled d or f shell, its levels are less sure, since its starting structures and spins come from semilocal functionals, and a hybrid too can misplace such a shell.", "The level (+1/0) lies so near the valence-band top that the charge +1 may not be stable."], "on DD-RSH-CAM": ["Our DFT code then relaxed the perfect cell and seven of the defect's structures in DD-RSH-CAM, on the same lattice. The perfect cell's atoms moved by up to 0.01 Å, which gained 0.01 eV, and the defect's structures were given the same moves beforehand. The valence-band top and the gap of 1.89 eV are DD-RSH-CAM's by our DFT code for the crystal's own cell, whose atoms were relaxed likewise, but on a k-mesh and with its symmetry kept. That widened the gap by 0.01 eV. DD-RSH-CAM's share of exact exchange falls from 100% at short range to 9% at long range, which is the inverse of the crystal's electronic permittivity, and is half way between at 0.4 Å.", "At each structure's end our DFT code searched for a lower electronic state, with the net spin free. The atoms were held in that search, so it can miss a state that is lower only once they have moved. For the states that count it found none more than 0.03 eV lower.", "With r²SCAN, VASP also relaxed the states that are stable or nearly so in a larger supercell, of 96 atoms whose images lie 13.9 Å apart, and corrected them likewise. That changed their energies by −0.04 eV at +1 and +0.02 eV at 0. In that cell they and the perfect crystal were last relaxed with four k-points in place of one, which by itself changed their energies by up to 0.03 eV. DD-RSH-CAM wasn't run in that cell, and its energies at those charges are given the same changes. Any other charge takes the change of the nearest one that was repeated.", "As the Fermi level rises through the gap, the defect's charge goes from +1 to 0. (+1/0) lies 0.18 eV above the valence-band top and 1.71 eV below the conduction-band bottom. No negative state was found to be stable in the gap (though the crossing (0/−1) lies only 0.25 eV inside the conduction band).", "Counting from the valence-band top, the study from r²SCAN's energies, in HSE06's gap of 1.7 eV, has (+1/0) at 0.10 eV. That puts (+1/0) 1.57 eV below HSE06's conduction-band bottom.", "At a charge of +1, with one unpaired electron and 44% of the atoms' spin on one Pd, it has 1 Al at 2.54 Å, 3 Ga at 2.61 Å and 6 As at 2.77 to 2.96 Å. At a charge of 0, it has 1 Al at 2.44 Å, 2 Ga at 2.46 Å and 3 As at 2.59 Å.", "At a charge of −2 it can rearrange, but the best such structure that was found misses being stable by 0.71 eV where it comes nearest: it has 4 As at 2.63 to 2.66 Å, 4 Ga at 2.70 to 2.90 Å and 2 Al at 2.71 Å.", "The defect's own relaxation in DD-RSH-CAM gained 0.01 eV at +4, 0.01 eV at +3, 0.01 eV at +2, 0.01 eV at +1, 0.01 eV at 0, 0.02 eV at −1 and 0.03 eV at −2.", "At a charge of +1 the defect can capture an electron from the conduction-band bottom, which frees 1.71 eV. The atoms then move, by 6.9 amu^½ Å in mass-weighted distance, and give 0.14 eV to phonons, so the emission peaks at 1.58 eV. Of that relaxation, 0.03 eV is the correction for the cell's size, mostly for the ions' polarisation beyond it. The motion and its forces are only those within the cell. By the forces that set off that motion, the phonons' mean energy is 30 meV. That makes the band 0.15 eV wide at half its height in the cold, and 0.21 eV at 300 K. The two states' parabolas cross 4.5 eV up, which is the classical barrier to capture without light. Any error in DD-RSH-CAM's gap passes into these energies. The two charges' structures weren't found in matching places and orientations, and copies that are alike in the crystal can differ in energy in this supercell at its one k-point. So the final state was relaxed again from its copy nearest the initial structure, and ended 0.05 eV higher. The forces lead towards that copy, so the relaxation and distance above are to it. Stiff modes rule the phonons' mean energy, and far softer ones the atoms' motion, so that Huang–Rhys factor can't be trusted. This isn't the light of a transition within Pd's own d or f shells, which wasn't calculated. This hybrid's light, as it's calculated here, wasn't checked against measurement.", "Where Pd has a partly filled d or f shell, its levels are less sure, since its starting structures and spins come from semilocal functionals, and a hybrid too can misplace such a shell."]}, "run_times": ["HSE06 single point, with a search for lower states, in our DFT code (48 atoms): 184 s on 8 vCPUs (AMD EPYC).", "HSE06 relaxation, with a search for lower states, in our DFT code, 8 runs (48 to 49 atoms): 74 to 566 s each on 8 vCPUs (AMD EPYC).", "HSE06 band edges of the host in our DFT code, 2 runs (8 atoms): 12 s each on 16 vCPUs (AMD EPYC).", "HSE06 relaxation of the host's own cell in our DFT code (8 atoms): 14 s on 8 vCPUs (AMD EPYC).", "DD-RSH-CAM single point, with a search for lower states, in our DFT code, 2 runs (48 to 49 atoms): 119 to 190 s each on 8 vCPUs (AMD EPYC).", "DD-RSH-CAM relaxation, with a search for lower states, in our DFT code, 9 runs (48 to 49 atoms): 203 to 1,025 s each on 8 vCPUs (AMD EPYC, Intel Xeon).", "DD-RSH-CAM band edges of the host in our DFT code, 2 runs (8 atoms): 10 to 16 s each on 16 vCPUs (AMD EPYC, Intel Xeon).", "DD-RSH-CAM relaxation of the host's own cell in our DFT code (8 atoms): 29 s on 8 vCPUs (Intel Xeon).", "HSE06 single point of a reference in our DFT code (1 atoms): 12 s on 8 vCPUs (AMD EPYC).", "r²SCAN single point, with a search for lower states, in our DFT code, 3 runs (48 to 49 atoms): 27 to 57 s each on 8 vCPUs (AMD EPYC).", "r²SCAN single point of a reference in our DFT code (1 atoms): 3 s on 8 vCPUs (AMD EPYC).", "G₀W₀ of the host in our DFT code (8 atoms): 9 s on 16 vCPUs (AMD EPYC).", "G₀W₀ of a doped supercell in our DFT code (49 atoms): 46 s on 16 vCPUs (AMD EPYC)."]}